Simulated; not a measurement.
{"formula": "HgZnO2", "space_group": "R-3m", "property": "infrared spectrum", "method": {"name": "r²SCAN, from the harmonic vibrations at Γ and the Born charges", "program": "dft", "known_error": "In our tests of r²SCAN on 200 measured infrared and Raman lines of 41 crystals, half of the frequencies were within 1.6% and nine in ten within 7%, soft ones worst, but no intensity was compared with a measurement."}, "notes": ["By symmetry, the optical modes are A1g + Eg, seen in Raman spectra alone; and 2A2u + 2Eu, seen in infrared spectra alone.", "Only a few kinds of bond are examined in naming a mode's motion, so it may also stretch others.", "The lines are at their harmonic, transverse frequencies. Stability away from Γ wasn't calculated. Intensities are areas, averaged over directions and for a mole of the formula as it's written. A relative one has the largest as 100, and is null where symmetry forbids the line. Brackets give the direction of the field that is absorbed. Only the main shares of the kinetic energy are given.", "The values leave out spin–orbit coupling.", "The remaining notes are on the crystal's structure and ground state.", "The gap of an oxide of Zn, Cd, In or tetravalent Sn in r²SCAN is often half the real one."], "structure": {"cell": {"a": 3.207, "c": 18.123}, "sites": [["Hg", "3a", 0, 0, 0], ["Zn", "3b", 0, 0, 0.5], ["O", "6c", 0, 0, 0.1095]], "relaxed_in": "r²SCAN", "starting_structure": "a calculated one from the Alexandria database"}, "values": {"infrared_active_lines": 4, "strongest_line_cm-1": 582, "its_intensity_km_per_mol": 1093, "total_intensity_km_per_mol": 1962, "highest_polar_longitudinal_frequency_cm-1": 695, "lines": [{"frequency_cm-1": 95, "symmetry": "Eu (⊥ c)", "relative_intensity": 0, "raman_active": false, "kinetic_energy": "Zn 62%, Hg 31%"}, {"frequency_cm-1": 213, "symmetry": "Eg", "relative_intensity": null, "raman_active": true, "kinetic_energy": "O 100%", "motion": "stretches Zn–O"}, {"frequency_cm-1": 225, "symmetry": "A2u (∥ c)", "relative_intensity": 13, "raman_active": false, "kinetic_energy": "Zn 78%, Hg 20%"}, {"frequency_cm-1": 285, "symmetry": "Eu (⊥ c)", "relative_intensity": 65, "raman_active": false, "kinetic_energy": "O 82%, Zn 16%", "motion": "stretches Zn–O"}, {"frequency_cm-1": 582, "symmetry": "A2u (∥ c)", "relative_intensity": 100, "raman_active": false, "kinetic_energy": "O 87%", "motion": "stretches Hg–O"}, {"frequency_cm-1": 658, "symmetry": "A1g", "relative_intensity": null, "raman_active": true, "kinetic_energy": "O 100%", "motion": "stretches Hg–O and Zn–O"}]}, "ground_state": {"method": "r²SCAN", "program": "dft", "energy_above_hull_meV_per_atom": 58, "magnetic_order": "none"}, "notes_on_the_results": {"notes": ["The Born charges, as means over directions and each element's atoms, are 1.39 for Hg, 2.58 for Zn and −1.98 for O. A line's dipole needn't follow from the mean Born charges, since their principal values run from 0.59 to 2.98 for Hg and from −2.96 to −1.50 for O."]}, "run_times": {"this_property": ["r²SCAN DFPT Γ-point phonons, permittivity and Born charges with their ground state (4 atoms, 400 k-points, further k-points of its own for the field's response): 67 s on 4 vCPUs (AMD EPYC)."]}}